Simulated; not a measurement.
{"formula": "KNa3Zr2Se6", "space_group": "C2/m", "property": "refractive index and optical absorption", "method": {"name": "r²SCAN+rVV10 by independent particles, moved to HSE06's gap, without excitons, local fields, phonons or spin–orbit coupling", "program": "dft", "known_error": "In our tests on 54 crystals with direct gaps over 1.2 eV, it missed the refractive index measured below the gap by 3% on average, while Abbe numbers were about a quarter too high, and absorption near the edge was often only half the measured."}, "notes": ["The onsets share the error of HSE06's gap. In our tests on 150 semiconductors to which it gave 1 to 4 eV, HSE06 missed the measured gap by 0.3 eV on average, and was up to about 1 eV too narrow in ionic ones.", "Coordinates of k are in the reciprocal axes of the conventional cell.", "The remaining notes are on the crystal's structure and ground state.", "The gap in r²SCAN+rVV10 is typically 20 to 30% too narrow, by our tests."], "caution": "Some of these results are doubtful; see the notes after them.", "structure": {"cell": {"a": 7.088, "b": 12.332, "c": 7.242, "beta": 109.92}, "sites": [["K", "2a", 0, 0, 0], ["Na", "2d", 0, 0.5, 0.5], ["Na", "4h", 0, 0.1515, 0.5], ["Zr", "4g", 0, 0.33, 0], ["Se", "4i", 0.2988, 0, 0.772], ["Se", "8j", 0.2321, 0.3111, 0.7696]], "relaxed_in": "r²SCAN+rVV10", "starting_structure": "a calculated one, made by putting other elements into a structure from the Materials Project or the Crystallography Open Database and relaxing it with the learned potential PET-OMat"}, "values": {"refractive_index_at_long_wavelengths": 2.56, "electronic_permittivity": 6.53, "refractive_index_at_589_nm": 2.91, "refractive_index_at_589_nm_by_polarisation": {"nearly perpendicular to the ab plane": 2.77, "along b": 2.93, "at 5° from a": 3.02}, "birefringence_at_long_wavelengths": 0.139, "birefringence_at_589_nm": 0.248, "abbe_number": null, "onset_of_direct_absorption_at_1_per_μm_eV": 2.55, "onset_above_band_gap_eV": 0.26, "onset_of_direct_absorption_at_10_per_μm_eV": 2.74, "direct_absorption_at_589_nm_per_μm": 0, "efficiency_of_an_ideal_solar_cell_0.5_μm_thick_by_direct_absorption_percent": 10.4}, "ground_state": {"method": "r²SCAN+rVV10", "program": "dft", "energy_above_hull_meV_per_atom": 26, "magnetic_order": "none"}, "notes_on_the_results": {"notes": ["Every transition is moved up by 0.48 eV, which makes the least direct gap 2.50 eV, as in HSE06. The band gap in HSE06 is 2.30 eV, and without phonons nothing is absorbed between the two.", "The transition across r²SCAN+rVV10's least direct gap, at the zone-boundary point k = (0, 1, 0), is forbidden or nearly so: its Kane energy 2|p|²/m is under 0.01 eV. The first transition at that point whose mean Kane energy is 1 eV or more lies 0.21 eV higher.", "The polarisations' onsets lie close together: their spread, from where one reaches 1 per μm to where all do, is 0.07 eV.", "Up to 10 eV, the mean ε₂, smoothed by 0.1 eV, has peaks of 9.4 at 3.4 eV, 9.3 at 5.4 eV and 5.3 at 7.4 eV.", "The mean index rises by 0.5867 from 656 to 486 nm, for an Abbe number of 3.3, which doesn't count, since the crystal absorbs at or near those wavelengths.", "Sunlight (AM1.5G) offers 9.0 mA/cm² above the band gap of 2.30 eV, of which a film 500 nm thick on a mirror, with no reflection at its front, absorbs 5.7 by direct transitions. With only the radiative loss of a perfect absorber with that gap, a film's efficiency would be 10.4%.", "Spin–orbit coupling, which is left out, narrows the least direct gap by 0.06 eV, and may move the onsets by as much."]}, "run_times": {"this_property": ["HSE06 single point with band energies (12 atoms, 36 k-points, bands at 6 k-points): 13 s on 16 vCPUs (AMD EPYC).", "r²SCAN+rVV10 single point with independent-particle optics (12 atoms, 4×4×4 k-mesh, 143 bands, k·p interpolation between the k-points): 2.1 min on 4 vCPUs (Intel Xeon).", "r²SCAN+rVV10 single point with independent-particle optics (12 atoms, 4×4×4 k-mesh, 1 k-point for the optics, 32 empty bands): 55 s on 4 vCPUs (Intel Xeon).", "Together these used 15 vCPU-minutes."]}}